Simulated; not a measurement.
{"formula": "BaSrCu2Se2F2", "space_group": "P4mm", "property": "spin–orbit splittings at the band edges", "method": {"name": "r²SCAN with spin–orbit coupling", "program": "dft", "known_error": "In our tests on 11 semiconductors with no atom heavier than tellurium, r²SCAN's split-off energies were typically 5% under the measured ones (in Carrier and Wei, arXiv:cond-mat/0403409), while its gaps are usually too narrow, and its spin splittings have had only one test against measurement (Sakano et al., arXiv:1205.3005)."}, "notes": ["The bands, and so the gap, were made self-consistent with spin–orbit coupling, with no atom moved.", "The remaining notes are on the crystal's structure and ground state.", "r²SCAN puts Cu's and Ag's filled d levels too high, so such a compound's gap is typically 0.6 to 1.1 eV too narrow, and can close."], "values": {"r²SCAN_gap_without_the_coupling_eV": 1.81, "r²SCAN_gap_with_the_coupling_eV": 1.76, "valence_top_at": "Γ", "conduction_bottom_at": "Γ", "valence_spin_splitting_meV": 0, "valence_spin_splitting_coefficient_α_eV_Å": "under 0.05", "conduction_spin_splitting_meV": 0, "conduction_spin_splitting_coefficient_α_eV_Å": 0.07}, "structure": {"cell": {"a": 4.134, "c": 9.022}, "sites": [["Ba", "1a", 0, 0, 0], ["Sr", "1b", 0.5, 0.5, 0.3323], ["Cu", "2c", 0.5, 0, 0.659], ["Se", "1a", 0, 0, 0.501], ["Se", "1b", 0.5, 0.5, 0.8199], ["F", "2c", 0.5, 0, 0.1803]], "relaxed_in": "r²SCAN", "starting_structure": "a calculated one from the Open Quantum Materials Database"}, "ground_state": {"method": "r²SCAN", "program": "dft", "energy_above_hull_meV_per_atom": 6, "magnetic_order": "none"}, "notes_on_the_results": {"notes": ["Without the coupling, neither edge is a threefold level that lies clear of the other bands, so no split-off energy is given.", "Spins at the valence edge: the band's two branches lie within 1 meV of each other. Near Γ they have no splitting that is linear in k, or one with a coefficient under 0.05 eV Å. The fit gives about 0.006, which is too small to be resolved here.", "Spins at the conduction edge: the band's two branches lie within 1 meV of each other. Near Γ they part by 2αk, with a linear coefficient α of 0.07 eV Å across [0 0 1] and next to nothing along it. The spins circle round the point at right angles to k, in Rashba's pattern. Their component along any one axis makes up at most 50% of their squared length, with each direction of k weighted by its splitting squared. Rashba's pattern makes up 100% of the spins' squared length, with the same weights."]}, "run_times": {"this_property": ["r²SCAN+SOC single point with band energies (8 atoms, 64 k-points, with a search for the band edges over many further k-points): 30 s on 16 vCPUs (AMD EPYC)."]}}